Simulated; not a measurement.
{"formula": "VSiF6", "space_group": "R-3", "property": "electric field gradients and quadrupole couplings", "method": {"name": "r²SCAN+U (U = 1 eV on V)", "program": "dft", "known_error": "In our tests on 74 crystals, none a known magnet or with a U, 83 quadrupole couplings lay typically 10% from the measured ones, but small ones can be far off, and in four salts with nearly degenerate d orbitals Fe's Mössbauer splittings were mostly 1.6 to 3 times too large."}, "notes": ["The gradients are for atoms at rest. Vzz is the tensor's principal value of largest size. A coupling is the size of eQVzz/h, for the isotope's tabulated quadrupole moment Q (Stone, IAEA, INDC(NDS)-0833, 2021).", "The gradients are those of the magnetic state, whose order, uneven filling of the orbitals or slight distortion can give a site a gradient or an asymmetry that the structure's symmetry forbids. Where it makes a site's atoms differ, the largest is given. An NQR line leaves out the hyperfine field of that order, which would split it.", "The remaining notes are on the crystal's structure and ground state.", "In our tests on five chlorides and bromides, the gap in r²SCAN with a U was up to 1.5 eV too narrow. We have tested no fluoride, whose gap may be several eV too narrow.", "r²SCAN+U can choose the wrong magnetic order, or give one to a crystal that really has none."], "caution": "The crystal's structure or ground state is in some doubt; see the notes after the results.", "values": {"sites": {"V": {"Vzz_1e21_V_per_m2": -0.26, "asymmetry": 0.0, "Vzz_axis": "along c", "isotope": "51V", "quadrupole_coupling_size_MHz": 0.323, "highest_NQR_line_MHz": 0.069}, "Si": {"Vzz_1e21_V_per_m2": -0.121, "asymmetry": 0.0}, "F": {"Vzz_1e21_V_per_m2": 14.0, "asymmetry": 0.17}}}, "structure": {"cell": {"a": 4.933, "c": 13.118}, "sites": [["V", "3a", 0, 0, 0], ["Si", "3b", 0, 0, 0.5], ["F", "18f", 0.027, 0.2925, 0.5744]], "relaxed_in": "r²SCAN+U (U = 1 eV on V)", "starting_structure": "a calculated one from the Alexandria database"}, "ground_state": {"method": "r²SCAN+U", "program": "dft", "energy_above_hull_meV_per_atom": 0, "magnetic_order": "ferromagnetic", "kind_of_order_is_decided_in_this_method": false}, "notes_on_the_results": {"notes": ["By Löwdin's projections, V's d orbitals hold 3.43 electrons, and dxy + dx²−y² − (dxz + dyz)/2 − dz² is +0.01, with z along the axis of Vzz. These counts move charge from anions to cations, so they compare only between sites with like neighbours, and to about 0.03 electron. A positive imbalance makes Vzz more positive, but uneven p orbitals, which aren't counted, often outweigh it.", "The remaining notes are on the crystal's structure and ground state.", "The magnetic order is undecided, since the lowest states are too close to rank with confidence.", "The gap depends on the order: in r²SCAN+U and on the same k-points, another state, with opposed spins and no net moment, has a gap that is 0.12 eV wider."]}, "run_times": {"this_property": ["r²SCAN+U single point with electric field gradients (8 atoms, 8×8×8 k-mesh, spin-polarised): 24 s on 4 vCPUs (AMD EPYC).", "r²SCAN+U single point (8 atoms, 8×8×8 k-mesh, spin-polarised): 19 s on 4 vCPUs (AMD EPYC).", "Together these used 2.9 vCPU-minutes."]}}